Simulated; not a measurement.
{"formula": "LiUIBr4", "space_group": "C2/m", "property": "band gap", "method": {"name": "HSE06, without phonons or spin–orbit coupling", "program": "dft", "known_error": "We have no test on such magnets, and in our tests on four magnetic dioxides of actinides HSE06 missed the measured gap by 0.3 eV on average."}, "notes": ["Whether the gap is direct is judged in the zone of the magnetic cell, which is twice as large as the crystal's primitive cell and folds its bands.", "Spin–orbit coupling, which is left out, splits a partly filled f shell, and may change this gap markedly.", "The remaining notes are on the crystal's structure and ground state.", "The ground state's moments on uranium are the spins alone, without the orbital moments that spin–orbit coupling brings. The real moments on uranium, and their order, may be quite different, or they may vanish.", "r²SCAN+U can choose the wrong magnetic order, or give one to a crystal that really has none."], "caution": "The crystal's structure or ground state is in some doubt; see the notes after the results.", "structure": {"cell": {"a": 12.069, "b": 9.238, "c": 11.928, "beta": 118.43}, "sites": [["Li", "4i", 0.1938, 0, 0.3384], ["U", "4i", 0.4501, 0, 0.7861], ["I", "4i", 0.3094, 0, 0.9498], ["Br", "4i", 0.2226, 0, 0.5649], ["Br", "4i", 0.3941, 0, 0.323], ["Br", "8j", 0.0464, 0.2029, 0.2026]], "relaxed_in": "r²SCAN+U (U = 1 eV on uranium)", "starting_structure": "a calculated one from the Alexandria database"}, "values": {"band_gap_eV": 2.76, "gap_type": "direct", "least_direct_gap_eV": 2.76, "band_gap_with_spin_orbit_eV": null, "sizes_of_the_largest_moments_within_atomic_spheres_μB": {"U": 1.94}}, "ground_state": {"method": "r²SCAN+U", "program": "dft", "energy_above_hull_meV_per_atom": 45, "band_gap_eV": 1.55, "band_gap_with_spin_orbit_eV": 1.45, "magnetic_order": "antiferromagnetic", "kind_of_order_is_decided_in_this_method": false}, "notes_on_the_results": {"notes": ["HSE06 with spin–orbit coupling isn't set up here for magnets. The change that the coupling makes in r²SCAN+U would leave a gap of 2.66 eV, but what it does to this partly filled shell there needn't hold in HSE06.", "The remaining notes are on the crystal's structure and ground state.", "The magnetic order is undecided, since the lowest states are too close to rank with confidence."]}, "run_times": {"this_property": ["HSE06 single point with band energies, 2 runs (28 atoms, 4 k-points, bands at 8 k-points, spin-polarised): 64 min to 1.9 h each on 32 vCPUs (Intel Xeon).", "PBEsol+U single point, 2 runs (28 atoms, 4 k-points, spin-polarised): 62 s to 15 min each on 4 vCPUs (Intel Xeon).", "PBEsol+U search for the lowest filling of the orbitals (28 atoms, 4 k-points, spin-polarised, light settings): 21 min on 4 vCPUs (Intel Xeon).", "Together these used 97 vCPU-hours."]}}